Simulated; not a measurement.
{"formula": "Cu2Au5Zn2", "space_group": "C2/m", "property": "optical response and colour of a metal", "method": {"name": "r²SCAN", "program": "dft", "known_error": "In our tests on 21 metals, its reflectance near 633 nm missed the measured one by 4 percentage points in the median, but by 19 to 28 in copper, TiN and AuAl₂, and in an earlier test by 38 in VN."}, "notes": ["The spectrum is that of independent particles, without local fields or spin–orbit coupling. The free electrons' damping isn't calculated, but taken as 0.1 eV. The transitions between bands are smeared by 0.1 eV, and their lifetimes, which would smooth peaks and dips, are left out.", "A reflectance is a flat surface's at normal incidence, and the colour is that of its mirror reflection in daylight. They and ε are means over polarisations. The film is free-standing and has that mean ε, and the sunlight is AM1.5G. The sphere is far smaller than the wavelength, and a value for a range is a mean over photon energy.", "r²SCAN puts the filled d bands of Cu and Au too high, so any transitions from them begin too low, in a true metal by some tenths of an eV.", "The lowest plasmon is taken as the first energy at which ε₁ rises through zero with an ε₂ under 2, or under 5 if that zero is sharp."], "structure": {"cell": {"a": 12.879, "b": 4.374, "c": 5.318, "beta": 107.3}, "sites": [["Cu", "4i", 0.2066, 0, 0.2615], ["Au", "2a", 0, 0, 0], ["Au", "4i", 0.1736, 0, 0.7298], ["Au", "4i", 0.4071, 0, 0.615], ["Zn", "4i", 0.3829, 0, 0.0807]], "relaxed_in": "r²SCAN", "starting_structure": "a calculated one from the Alexandria database"}, "values": {"unscreened_plasma_energy_of_free_electrons_eV": 6.97, "least_unscreened_plasma_energy_over_polarisations_eV": 6.31, "polarisation_of_plasmon_and_onset": "in the direction in which the crystal conducts best", "lowest_plasmon_eV": null, "interband_onset_eV": null, "reflectance_percent": {"450 nm": 60, "550 nm": 75, "633 nm": 83, "650 nm": 83}, "permittivity_at_633_nm": {"ε1": -18, "ε2": 9.2}, "interband_ε2": {"0.5 eV": 89, "0.75 eV": 73, "1 eV": 46, "1.25 eV": 24, "1.5 eV": 17, "2 eV": 8.2, "3 eV": 7.0, "5 eV": 4.5}, "plasmonic_quality_−ε1/ε2_at_633_nm": 2.0, "colour_CIELAB": {"L*": 89, "a*": 2, "b*": 12, "C*": 12}, "sunlight_absorbed_by_an_opaque_piece_percent": 21, "daylight_through_a_10_nm_film_percent": 37, "width_of_hyperbolic_range_eV": 0.0, "absorption_of_a_small_sphere_in_water_um2_per_um3": {"400 to 700 nm": 23, "700 to 1350 nm": 2.0}, "mean_interband_ε2_from_800_to_2500_nm": 47}, "ground_state": {"method": "r²SCAN", "program": "dft", "energy_above_hull_meV_per_atom": 25, "magnetic_order": "none"}, "notes_on_the_results": {"notes": ["The free electrons' plasma energy is 6.97 eV (7.6 along b, 6.9 at 18° from a and 6.3 at 35° from c). The plasmon is given for light polarised in the direction in which the crystal conducts best. That polarisation's ε₁ first rises through zero at 7.09 eV, but with an ε₂ of 3.2 that is too damped to count as a plasmon. With such a loss a zero counts only if its width is under a fifth of its energy, and this one's width is more than that energy. That polarisation has no plasmon up to 23 eV.", "For light polarised in the direction in which the crystal conducts best, the ε₂ of the transitions between bands is already over 1 at 0.3 eV, the lowest energy that is looked at, so no onset is given.", "At 633 nm, depending on the polarisation, the reflectance runs from 80 to 85%, a contrast of 5 points.", "The absorption of a small sphere of it in water has no strong, clear peak between 0.5 and 5 eV, but rises to 88 μm² per μm³ by 5 eV. The sphere's plasmon needs ε₁ near −3.5 and a small ε₂.", "From 7.00 eV to 7.43 eV, ε₁ is negative for one polarisation and positive for another. But to count as hyperbolic it has to be larger in size than ε₂ in both, and no such range is 0.05 eV wide. Within that stretch it comes nearest at 7.24 eV, where ε is −0.17 + 3.1i nearly perpendicular to the ab plane and 0.17 + 3.2i at 8° from a."]}, "run_times": {"this_property": ["r²SCAN single point with independent-particle optics (9 atoms, 420 k-points, 210-point k-mesh for the optics, 125 bands, k·p interpolation between the k-points): 2.9 min on 4 vCPUs (AMD EPYC)."]}}